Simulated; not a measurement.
{"formula": "Gd2O2Se", "space_group": "P-3m1", "property": "electric field gradients and quadrupole couplings", "method": {"name": "r²SCAN", "program": "dft", "known_error": "In our tests on 74 crystals, none a known magnet or with a U, 83 quadrupole couplings lay typically 10% from the measured ones, but small ones can be far off, and in four salts with nearly degenerate d orbitals Fe's Mössbauer splittings were mostly 1.6 to 3 times too large."}, "notes": ["The gradients are for atoms at rest. Vzz is the tensor's principal value of largest size. A coupling is the size of eQVzz/h, for the isotope's tabulated quadrupole moment Q (Stone, IAEA, INDC(NDS)-0833, 2021).", "Spin–orbit coupling is left out, which can move the gradients at and beside Gd. In our tests it moved some heavy elements' by next to nothing, and Bi's in Bi₂Se₃ by over half.", "The gradient at Gd is less sure than the known error says: in our tests on three metals, Gd's was 0.4 to 1.6 times the measured one.", "The gradients are those of the magnetic state, whose order, uneven filling of the orbitals or slight distortion can give a site a gradient or an asymmetry that the structure's symmetry forbids. Where it makes a site's atoms differ, the largest is given. An NQR line leaves out the hyperfine field of that order, which would split it.", "The remaining notes are on the crystal's structure and ground state.", "The gap in r²SCAN is typically 20 to 30% too narrow, by our tests.", "r²SCAN can choose the wrong magnetic order, or give one to a crystal that really has none."], "caution": "The crystal's structure or ground state is in some doubt; see the notes after the results.", "values": {"sites": {"Gd": {"Vzz_1e21_V_per_m2": -0.75, "asymmetry": 0.01, "isotope": "155Gd", "quadrupole_coupling_size_MHz": 23.1, "highest_NQR_line_MHz": 11.5}, "O": {"Vzz_1e21_V_per_m2": -1.69, "asymmetry": 0.01, "Vzz_axis": "along c (towards a neighbouring Gd)", "isotope": "17O", "quadrupole_coupling_size_MHz": 1.04, "highest_NQR_line_MHz": 0.313}, "Se": {"Vzz_1e21_V_per_m2": 5.69, "asymmetry": 0.01}}}, "structure": {"cell": {"a": 3.891, "c": 6.878}, "sites": [["Gd", "2d", "1/3", "2/3", 0.2898], ["O", "2d", "1/3", "2/3", 0.6251], ["Se", "1a", 0, 0, 0]], "relaxed_in": "r²SCAN", "starting_structure": "a measured one from the Crystallography Open Database"}, "ground_state": {"method": "r²SCAN", "program": "dft", "energy_above_hull_meV_per_atom": 0, "magnetic_order": "antiferromagnetic"}, "notes_on_the_results": {"notes": ["By Löwdin's projections, O's p orbital along the axis of Vzz holds 1.67 electrons, and the two across it 1.64 each on average. These counts move charge from anions to cations, so they compare only between sites with like neighbours, and to about 0.03 electron. In our tests an imbalance of under 0.2 electron followed the gradient poorly.", "The remaining notes are on the crystal's structure and ground state.", "Learned potentials relaxed some other structures of this formula and put them higher, and DFT didn't calculate them, so one may still be lower."]}, "run_times": {"this_property": ["r²SCAN single point with electric field gradients (10 atoms, 288 k-points, spin-polarised): 20 s on 16 vCPUs (AMD EPYC).", "r²SCAN single point (10 atoms, 288 k-points, spin-polarised): 21 s on 16 vCPUs (AMD EPYC).", "Together these used 11 vCPU-minutes."]}}